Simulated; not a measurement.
{"formula": "RbCoVSe3", "space_group": "P2_1/m", "property": "relaxed structure and formation energy", "method": {"name": "r²SCAN", "program": "dft", "known_error": "On compounds other than oxides and halides in our tests, it missed measured formation enthalpies by 0.06 eV per atom and volumes by 1.6% on average. Its competing phases and elements may have used any of our builds. Put on one zero, their energies agreed within 0.13 meV per atom in nine of ten, but about one magnetic run in fifty ended in another state."}, "notes": ["A learned potential took the relaxation's first steps, and DFT finished it. No distortion of lower symmetry was looked for, except any that an order of spins or orbitals brings, so the crystal may be unstable against one.", "The hull is built from a list of measured and predicted phases of these elements, in the same method. Most of those were relaxed by a learned potential and then loosely by DFT, which in a few left the potential's cell as it was.", "In our tests the cohesive energies of 22 transition metals missed by 0.4 eV per atom on average, and a compound carries its elements' errors in proportion.", "A label such as Se1 counts that element's sites, in the structure's order.", "Our list of phases has no other structure of this formula, so none was compared.", "Its gap is called direct or indirect in the zone of the magnetic cell, which is twice as large as the crystal's primitive cell and folds its bands.", "r²SCAN's large moments can open a gap in a chalcogenide or pnictide of Fe, Co or Ni that is really a metal, as FeSe is, though a real gap may also be over twice as wide.", "r²SCAN can choose the wrong magnetic order, or give one to a crystal that really has none."], "structure": {"cell": {"a": 8.806, "b": 3.786, "c": 9.985, "beta": 117.73}, "sites": [["Rb", "2e", 0.0104, 0.25, 0.2507], ["Co", "2e", 0.5348, 0.25, 0.6126], ["V", "2e", 0.4716, 0.25, 0.1603], ["Se", "2e", 0.3455, 0.25, 0.8663], ["Se", "2e", 0.6614, 0.25, 0.4434], ["Se", "2e", 0.7399, 0.25, 0.8647]], "relaxed_in": "r²SCAN", "before_relaxation": {"source": "a calculated one from the Alexandria database", "space_group": "P2_1/m", "cell": {"a": 8.885, "b": 3.676, "c": 9.745, "beta": 116.58}, "sites": [["Rb", "2e", 0.0116, 0.25, 0.2575], ["Co", "2e", 0.5197, 0.25, 0.6039], ["V", "2e", 0.4681, 0.25, 0.1687], ["Se", "2e", 0.3473, 0.25, 0.8702], ["Se", "2e", 0.6662, 0.25, 0.446], ["Se", "2e", 0.7361, 0.25, 0.8564]]}}, "values": {"formation_energy_eV_per_atom": -0.904, "energy_above_hull_meV_per_atom": 17, "cohesive_energy_eV_per_atom": 3.86, "band_gap_eV": 0.32, "gap_is_direct": false, "least_direct_gap_eV": 0.36, "density_g_per_cm3": 4.87, "volume_Å3_per_atom": 24.56, "magnetic_order": "antiferromagnetic", "kind_of_order_is_decided_in_this_method": true, "net_moment_μB_per_formula_unit": 0.0, "dimensions_of_bonding": 3, "is_polar": false, "nearest_neighbours_Å": {"Co–Se": 2.32, "V–Se": 2.53, "Rb–Se": 3.37}, "neighbours": {"Rb": "7 Se at 3.37 to 3.61 Å [1 more Se at 4.32 Å]", "Co": "4 Se (1 at 2.32, 1 at 2.42 and 2 at 2.45 Å), 2 Co at 2.78 Å and 2 V at 2.98 Å [CoSe₄ tetrahedron, angles 101 to 112°]", "V": "6 Se at 2.53 to 2.61 Å and 2 Co at 2.98 Å [VSe₆ octahedron, angles 81 to 100°]", "Se1": "3 V (2 at 2.58 and 1 at 2.61 Å) and 2 Rb at 3.37 Å", "Se2": "3 Co (1 at 2.42 and 2 at 2.45 Å), 1 V at 2.53 Å and 2 Rb at 3.61 Å", "Se3": "1 Co at 2.32 Å, 2 V at 2.59 Å and 3 Rb (1 at 3.46 and 2 at 3.48 Å)"}, "shortest_distances_of_other_pairs_Å": {"Rb–Rb": 3.79, "V–V": 3.79}, "lowest_mixture_of_other_formulas": [{"formula": "Rb2Co3Se4", "space_group": "Ibam", "share_of_atoms": 0.429, "formation_energy_eV_per_atom": -0.731, "structure_is_by_analogy": true}, {"formula": "V3Se4", "space_group": "C2/m", "share_of_atoms": 0.333, "formation_energy_eV_per_atom": -1.047, "structure_is_from": "the Materials Project"}, {"formula": "Rb3VSe4", "space_group": "Pnma", "share_of_atoms": 0.191, "formation_energy_eV_per_atom": -1.284, "structure_is_from": "Alexandria"}, {"formula": "CoSe", "space_group": "F-43m", "share_of_atoms": 0.048, "formation_energy_eV_per_atom": -0.304, "structure_is_by_analogy": true}], "energy_above_that_mixture_meV_per_atom": 17}, "notes_on_the_results": {"notes": ["Through its 4 Se, Co shares edges with 2 Co and 2 V, and corners with 2 Co (Co–Se–Co 101°) and 1 V. Through its 6 Se, V shares edges with 2 Co and 4 V, and a corner with 1 Co. That count leaves out Rb.", "The formation energy is relative to bcc Rb, ferromagnetic fcc Co (lower in r²SCAN than its usual form), bcc V and trigonal Se."]}, "run_times": {"relaxation_and_ground_state": ["The learned potential PET-OMat, first guess at the structure, which DFT may not use (12 atoms): 9 s on 4 vCPUs (Intel Xeon).", "r²SCAN single point, 2 runs (12 atoms): 31 s (168 k-points, light settings) and 42 s (40 k-points, spin-polarised) on 4 vCPUs (Intel Xeon).", "r²SCAN single point, 49 runs (spin-polarised): from 19 s (12 atoms, 168 k-points, light settings) to 1.7 min (24 atoms, 160 k-points) on 16 vCPUs, summing to 33 min.", "r²SCAN relaxation, 7 runs (spin-polarised): from 27 s (12 atoms, 120 k-points, 2 steps) to 2.1 min (12 atoms, 120 k-points, 11 steps) on 16 vCPUs (Intel Xeon), summing to 8.4 min.", "r²SCAN single point with band energies, 2 runs (24 atoms, 80 k-points, spin-polarised): 42 s (bands at 17 k-points) and 2.2 min (bands at 79 k-points) on 16 vCPUs.", "Together these used 12 vCPU-hours."]}}